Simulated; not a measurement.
{"formula": "MgV6O15", "space_group": "Cm", "property": "relaxed structure and formation energy", "method": {"name": "r²SCAN", "program": "dft", "known_error": "On oxides and halides in our tests, it missed measured formation enthalpies by 0.07 eV per atom and volumes by 1% on average. Its competing phases and elements may have used any of our builds. Put on one zero, their energies agreed within 0.13 meV per atom in nine of ten, but about one magnetic run in fifty ended in another state."}, "notes": ["A learned potential took the relaxation's first steps, and DFT finished it. No distortion of lower symmetry was looked for, except any that an order of spins or orbitals brings, so the crystal may be unstable against one.", "The hull is built from a list of measured and predicted phases of these elements, in the same method. Most of those were relaxed by a learned potential and then loosely by DFT, which in a few left the potential's cell as it was.", "In our tests the cohesive energies of 22 transition metals missed by 0.4 eV per atom on average, and a compound carries its elements' errors in proportion.", "The states at the Fermi level are averaged over about 0.1 eV.", "A label such as V1 counts that element's sites, in the structure's order.", "The formation energy is relative to hcp Mg, bcc V and O₂ molecules.", "Without a U, r²SCAN can turn an insulating oxide or halide with moments into a metal.", "r²SCAN can give a metal moments that are too large, or that the real one lacks, and can choose the wrong order."], "caution": "Some of these results are doubtful; see the notes after them.", "values": {"formation_energy_eV_per_atom": -2.558, "energy_above_hull_meV_per_atom": 50, "cohesive_energy_eV_per_atom": 5.85, "band_gap_eV": 0.0, "states_at_fermi_level_per_eV_per_atom": 0.11, "unenhanced_sommerfeld_coefficient_mJ_per_K2_per_mol_of_atoms": 0.26, "density_g_per_cm3": 3.68, "volume_Å3_per_atom": 11.68, "magnetic_order": "ferromagnetic", "kind_of_order_is_decided_in_this_method": false, "net_moment_μB_per_formula_unit": 2.0, "dimensions_of_bonding": 3, "is_polar": true, "nearest_neighbours_Å": {"V–O": 1.56, "Mg–O": 1.99}, "neighbours": {"Mg": "5 O (1 at 1.99, 2 at 2.19 and 2 at 2.25 Å)", "V1": "6 O (4 at 1.65 to 1.87 and 2 at 2.23 to 2.25 Å) [VO₆ octahedron, uneven bonds, angles 72 to 105°]", "V2": "5 O (1 at 1.59 and 4 at 1.78 to 2.01 Å) [distorted VO₅ square pyramid; 1 more O at 2.65 Å]", "V3": "6 O (5 at 1.67 to 1.99 and 1 at 2.35 Å) [VO₆ octahedron, uneven bonds, angles 75 to 106°]", "V4 and V6": "6 O (1 at 1.56 to 1.58, 4 at 1.84 to 2.04 and 1 at 2.35 to 2.49 Å) [VO₆ octahedron, uneven bonds, angles 71 to 109°]", "V5": "5 O at 1.68 to 1.97 Å [VO₅ square pyramid; 1 more O at 2.52 Å]", "O1": "1 V at 1.65 Å and 1 Mg at 1.99 Å", "O2": "4 V (2 at 1.88, 1 at 2.23 and 1 at 2.35 Å, the nearest two 142° apart)", "O3, O5, O10, O11 and O12": "3 V at 1.84 to 2.04 Å", "O4": "3 V (1 at 1.78, 1 at 1.89 and 1 at 2.25 Å, the nearest two 136° apart)", "O6, O8 and O14": "1 V at 1.56 to 1.59 Å", "O7 and O9": "1 V at 1.67 to 1.68 Å and 2 Mg at 2.19 to 2.25 Å", "O13": "4 V (2 at 1.83, 1 at 2.35 and 1 at 2.49 Å, the nearest two 152° apart)", "O15": "2 V at 1.68 and 1.88 Å (180° apart)"}, "shortest_distances_of_other_pairs_Å": {"V–V": 3.04, "Mg–V": 3.35, "Mg–Mg": 3.56}, "lowest_mixture_of_other_formulas": [{"formula": "V6O13", "space_group": "C2/m", "share_of_atoms": 0.432, "formation_energy_eV_per_atom": -2.591, "structure_is_from": "the Materials Project"}, {"formula": "MgV2O6", "space_group": "C2/c", "share_of_atoms": 0.409, "formation_energy_eV_per_atom": -2.676, "structure_is_by_analogy": true}, {"formula": "V2O5", "space_group": "P4/n", "share_of_atoms": 0.159, "formation_energy_eV_per_atom": -2.478, "structure_is_from": "our own calculations"}], "energy_above_that_mixture_meV_per_atom": 50}, "structure": {"cell": {"a": 15.395, "b": 3.561, "c": 10.105, "beta": 111.85}, "sites": [["Mg", "2a", 0, 0, 0], ["V", "2a", 0.0908, 0, 0.7346], ["V", "2a", 0.27, 0, 0.0433], ["V", "2a", 0.3184, 0, 0.7409], ["V", "2a", 0.6357, 0, 0.516], ["V", "2a", 0.6848, 0, 0.2075], ["V", "2a", 0.8499, 0, 0.5049], ["O", "2a", 0.0868, 0, 0.8957], ["O", "2a", 0.162, 0, 0.5787], ["O", "2a", 0.2186, 0, 0.1994], ["O", "2a", 0.2465, 0, 0.857], ["O", "2a", 0.3422, 0, 0.5605], ["O", "2a", 0.3809, 0, 0.1083], ["O", "2a", 0.4235, 0, 0.8726], ["O", "2a", 0.534, 0, 0.4017], ["O", "2a", 0.5685, 0, 0.1188], ["O", "2a", 0.6129, 0, 0.7004], ["O", "2a", 0.7076, 0, 0.4059], ["O", "2a", 0.736, 0, 0.0558], ["O", "2a", 0.7981, 0, 0.6965], ["O", "2a", 0.8578, 0, 0.3533], ["O", "2a", 0.977, 0, 0.6265]], "relaxed_in": "r²SCAN", "before_relaxation": {"source": "a calculated one from the Materials Project", "space_group": "P1", "cell": {"a": 3.671, "b": 8.337, "c": 10.148, "alpha": 66.73, "beta": 82.96, "gamma": 79.74}, "sites": [["Mg", "1a", 0, 0, 0], ["V", "1a", 0.2001, 0.6034, 0.1656], ["V", "1a", 0.3884, 0.1884, 0.169], ["V", "1a", 0.3902, 0.5891, 0.8591], ["V", "1a", 0.7515, 0.3121, 0.3975], ["V", "1a", 0.8395, 0.9088, 0.6958], ["V", "1a", 0.9445, 0.8913, 0.3685], ["O", "1a", 0.035, 0.8059, 0.232], ["O", "1a", 0.2571, 0.7684, 0.999], ["O", "1a", 0.2699, 0.3209, 0.3378], ["O", "1a", 0.3467, 0.4437, 0.0495], ["O", "1a", 0.3521, 0.8405, 0.6998], ["O", "1a", 0.4228, 0.9664, 0.3426], ["O", "1a", 0.4528, 0.0987, 0.0364], ["O", "1a", 0.4773, 0.4455, 0.7868], ["O", "1a", 0.6731, 0.3815, 0.5257], ["O", "1a", 0.7188, 0.5392, 0.2288], ["O", "1a", 0.7826, 0.029, 0.7949], ["O", "1a", 0.8215, 0.063, 0.5094], ["O", "1a", 0.8676, 0.6642, 0.8374], ["O", "1a", 0.8753, 0.1733, 0.2219], ["O", "1a", 0.9631, 0.7269, 0.5238]]}}, "notes_on_the_results": {"notes": ["The crystal's relaxation moved far from the starting structure.", "The crystal's relaxation began in space group P1 with 22 atoms in the primitive cell, and ended within 0.03 Å of the higher symmetry of space group Cm.", "Through its 5 O, Mg shares edges with 2 Mg, and corners with 5 V. Through its 5 to 6 O, each V shares edges with 2 to 5 V, and corners with 0 to 2 Mg and 3 to 4 V (V–O–V 105 to 180°).", "The MgV₂O₆ in the mixture lies 13 meV per atom below a measured form, which is in space group C2/m (COD 1522587).", "The V₂O₅ in the mixture lies 12 meV per atom below a measured form, which is in space group Pmmn (COD 2020756).", "No other structure of this formula was found to lie lower.", "The magnetic order is undecided, since the lowest states are too close to rank with confidence.", "Its Fermi level lies about 0.9 eV above a gap of about 1.3 eV, with 2 electrons between them for every 22 atoms."]}, "run_times": {"relaxation_and_ground_state": ["The learned potential PET-OMat, first guess at the structure, which DFT may not use (22 atoms): 14 s on 4 vCPUs (AMD EPYC).", "r²SCAN single point, 27 runs: from 11 s (22 atoms, 120 k-points, spin-polarised, light settings) to 3.3 min (44 atoms, 72 k-points, spin-polarised, light settings) on 16 vCPUs, summing to 15 min.", "r²SCAN relaxation, 19 runs: from 54 s (22 atoms, 180 k-points, spin-polarised, 7 steps) to 6.9 min (44 atoms, 192 k-points, spin-polarised, 6 steps) on 16 vCPUs, summing to 51 min.", "r²SCAN single point (44 atoms, 72 k-points, spin-polarised, light settings): 2.1 min on 16 vCPUs (Intel Xeon).", "r²SCAN single point with band energies, 2 runs (22 atoms, 384 k-points, spin-polarised): 52 s (bands at 105 k-points) and 94 s (bands at 484 k-points) on 16 vCPUs (AMD EPYC).", "Together these used 19 vCPU-hours."]}}